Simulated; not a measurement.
{"formula": "La2Pt3AgGa4", "space_group": "P-4m2", "property": "Bader charges", "method": {"name": "r²SCAN, with Bader's analysis of the density", "program": "our DFT code", "known_error": "In our tests on over 100 crystals, our DFT code's and VASP's mean charges of an element differed by 0.01 e in the median, and by about 0.3 e at most, in perchlorates, where our DFT code's match a calculation with all the electrons."}, "notes": ["Sites are numbered by element in the order of the structure's list, and are given only where an element's atoms differ by 0.05 e or more.", "A Bader charge is not an oxidation state: in a salt it's usually smaller, and in an alloy it also counts how the atoms share the space.", "Our own script averages the atoms' charges, and gives any maximum of the density on a bond between two like atoms of a non-metal or metalloid to those atoms.", "Electrons between the atoms, as in an electride, count as an atom's unless the density has a maximum there.", "The values leave out spin–orbit coupling."], "structure": {"cell": {"a": 4.373, "c": 10.4}, "sites": [["La", "2g", 0, 0.5, 0.2584], ["Pt", "1a", 0, 0, 0], ["Pt", "2g", 0, 0.5, 0.6286], ["Ag", "1b", 0.5, 0.5, 0], ["Ga", "1c", 0.5, 0.5, 0.5], ["Ga", "1d", 0, 0, 0.5], ["Ga", "2g", 0, 0.5, 0.8677]], "relaxed_in": "r²SCAN", "starting_structure": "a calculated one from the Alexandria database"}, "values": {"mean_charges_e": {"La": 1.65, "Pt": -1.42, "Ag": -0.38, "Ga": 0.34}, "charges_of_unlike_sites_e": {"Pt1": -1.18, "Pt2": -1.54, "Ga1": 0.4, "Ga2": 0.4, "Ga3": 0.27}, "mean_basin_volumes_Å3": {"La": 21.6, "Pt": 25.4, "Ag": 19.9, "Ga": 14.9}}, "ground_state": {"method": "r²SCAN", "program": "our DFT code", "energy_above_hull_meV_per_atom": 18, "magnetic_order": "none"}, "run_times": {"this_property": ["Our DFT code, r²SCAN single point with Bader charges (10 atoms, 432 k-points): 46 s on 4 vCPUs (AMD EPYC)."]}}